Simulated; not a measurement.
{"reaction": "B(NiPr2)3 → BH(NiPr2)2 + iPrN=CMe2", "what": "β-Hydride elimination from NiPr2 in tris(diisopropylamino)borane, in the gas", "ligands": {"NiPr2": "diisopropylamido"}, "about": "Each species is calculated as one uncharged molecule in vacuum, in its lowest form found, whatever its form in a real solid, liquid or vapour. Molecules are chosen to fill series, and some have never been made.", "series": ["β-Hydride elimination from NiPr2 in M(NiPr2)3, in the gas", "β-Hydride elimination from X in BX3, in the gas", "β-Hydride elimination from NiPr2 in B(NiPr2)Z2, in the gas"], "method": {"program": "The DFT code, in Gaussian basis sets, with all electrons and scalar relativity (X2C).", "structures": "Shapes, conformers and spins were searched with the learned potential OrbMol-v2. The lowest few of each spin were then relaxed in PBE0-D3(BJ), which also gave the harmonic vibrations. That used x2c-TZVPPall on C and H, and the energies' basis on other atoms.", "energies": "Single points on those structures, each with a search for lower electronic states, in x2c-TZVPPall (quadruple zeta from K on) with added diffuse functions, and with no counterpoise correction. Open shells are unrestricted, and so is a singlet where that lowers it. Each species has the spin that is lowest in ωB97M-V, which is the main method. ωB97M(2) is a double hybrid.", "thermal_terms": "An ideal gas at 1 bar, of rigid rotors with PBE0-D3(BJ)'s unscaled harmonic vibrations. The entropy of modes under about 100 cm⁻¹ is damped by Grimme's formula. Only one conformer counts, so entropies and free energies of floppy molecules are rough. All the methods share these terms, and the spin–orbit shift.", "charges_and_bond_orders": "Intrinsic charges and spin populations come from the DFT code's own form of intrinsic atomic orbitals, and bond orders are Wiberg–Mayer indices in similar orbitals.", "spin_orbit_coupling": "Only degenerate radicals' first-order lowering is counted, from their PBE0 orbitals, or for a free atom from the DFT code's built-in PBE atom."}, "check_against_measurements": "This kind of step is unchecked, as the check had no such case. On 16 measured enthalpies of reductive elimination (of H2, CH4, SiH4 or a halogen, mostly from groups 13 and 14), ωB97M-V is off by a mean of 11 kJ/mol (3.7%), and passes the marks that were set beforehand.", "check_of_the_search": "Of 139 random reactions that were searched again, with 2.5 times the effort and other random starts, 0 of 263 species and 2 of 32 saddles came out over 4 kJ/mol lower. The largest fall in a barrier was 41 kJ/mol (13%). The reaction enthalpies moved by a mean of 0.1 kJ/mol (0.04%). That leaves out 1 whose repeat hadn't ended.", "products_less_reactants": {"enthalpy_at_298_K_kJ_per_mol": {"ωB97M-V": 90.6, "PBE0-D3(BJ)": 90.9, "r²SCAN-D4": 78.7, "ωB97M(2)": 84.4}, "agreement": "The 4 values agree on its sign. They span 12 kJ/mol, or 13% of ωB97M-V's.", "its_parts_kJ_per_mol": {"ωB97M-V electronic energy": 106.7, "spin–orbit shift": 0.0, "PBE0-D3(BJ) zero-point energy": -19.9, "heating to 298 K": 3.7}, "PBE0-D3(BJ)_entropy_at_298_K_J_per_mol_K": 246, "ωB97M-V_Gibbs_energy_at_1_bar_kJ_per_mol": {"298 K": 17, "500 K": -33, "700 K": -82}, "D3(BJ)_dispersion's_part_of_PBE0's_value_kJ_per_mol": 49.9}, "barrier": {"path": "One step, in the reactant's spin, in which a hydrogen moves from the ligand's β carbon to the centre, through a four-membered ring. No other mechanism was searched, and one may be faster.", "search": "It's the lowest found in 48 tries with the learned potential OrbMol-v2, refined in PBE0-D3(BJ). Only the potential's own saddle, which lies close by, was followed downhill to both sides.", "check_against_measurements": "This reaction counts as unchecked, as the check had too few cases like it. A check on 9 measured activation energies (of β-hydride elimination from alkyls of B, Al and Ga, and of the decay of SiH4, Si2H6 and GeH4) missed its marks, as only 5 gave a saddle in PBE0. With ωB97M-V added for such saddles, 9 of the same cases give one, and ωB97M-V is off by a mean of 10 kJ/mol (6.3%), and most on Si2H6, whose saddle lies under its products. Its changes between like molecules are 83% off, and too few are clear for a verdict.", "from_the_separate_reactants_to_the_saddle_without_tunnelling": {"enthalpy_at_298_K_kJ_per_mol": {"ωB97M-V": 252.4, "PBE0-D3(BJ)": 249.7, "r²SCAN-D4": 237.8, "ωB97M(2)": 256.2}, "agreement": "The 4 values agree on its sign. They span 18 kJ/mol, or 7% of ωB97M-V's.", "its_parts_kJ_per_mol": {"ωB97M-V electronic energy": 269.5, "spin–orbit shift": 0.0, "PBE0-D3(BJ) zero-point energy": -16.2, "heating to 298 K": -1.0}, "PBE0-D3(BJ)_entropy_at_298_K_J_per_mol_K": 7, "ωB97M-V_Gibbs_energy_at_1_bar_kJ_per_mol": {"298 K": 250, "500 K": 248, "700 K": 245}, "D3(BJ)_dispersion's_part_of_PBE0's_value_kJ_per_mol": -5.3}, "saddle_in_PBE0-D3(BJ)": {"imaginary_wavenumber_cm⁻¹": 455, "breaking": [{"bond": "C–H", "length_Å": 1.825, "order": 0.13}, {"bond": "B–N", "length_Å": 1.739, "order": 0.59}], "forming": [{"bond": "B–H", "length_Å": 1.286, "order": 0.71}], "moving_hydrogen's_intrinsic_charge_e": -0.03, "centre's_intrinsic_charge_e": 0.19, "atoms_Å": "B 0.000 0.000 0.000; C 0.328 -1.052 3.406; C 1.158 -0.944 2.122; C 2.402 -1.821 2.259; N 0.403 -1.112 0.894; C 0.063 -2.424 0.358; C -0.519 -3.406 1.367; C 1.176 -3.085 -0.458; H -0.568 -0.434 3.349; H 0.916 -0.708 4.261; H 0.016 -2.076 3.612; H 1.514 0.087 2.076; H 2.958 -1.525 3.152; H 3.071 -1.720 1.403; H 2.157 -2.878 2.369; H -0.740 -2.221 -0.357; H 0.222 -3.743 2.093; H -1.354 -2.963 1.912; H -0.886 -4.292 0.844; H 1.565 -2.387 -1.202; H 0.786 -3.957 -0.991; H 2.004 -3.421 0.165; C -3.041 1.514 -1.782; C -1.848 0.583 -1.613; C -2.042 -0.684 -2.451; N -1.438 0.340 -0.235; C -2.416 0.025 0.797; C -3.359 -1.139 0.485; C -3.260 1.204 1.301; H -3.976 1.053 -1.462; H -2.909 2.439 -1.218; H -3.153 1.770 -2.838; H -1.009 1.107 -2.074; H -1.165 -1.329 -2.373; H -2.915 -1.254 -2.136; H -2.175 -0.426 -3.506; H -1.805 -0.306 1.638; H -4.080 -0.880 -0.293; H -3.931 -1.397 1.380; H -2.815 -2.027 0.165; H -4.109 1.412 0.650; H -2.670 2.115 1.384; H -3.664 0.971 2.290; C 2.681 0.360 -0.915; C 1.495 1.263 -0.822; C 1.309 2.181 -1.990; N 0.940 1.415 0.371; C 0.226 2.629 0.751; C -0.195 2.464 2.201; C 1.112 3.864 0.644; H 3.561 0.957 -0.649; H 2.592 -0.453 -0.199; H 2.818 -0.033 -1.922; H 0.456 -0.192 -1.187; H 1.283 1.594 -2.908; H 0.409 2.785 -1.918; H 2.177 2.843 -2.059; H -0.673 2.756 0.135; H -0.805 3.309 2.526; H 0.690 2.410 2.839; H -0.767 1.551 2.345; H 0.591 4.723 1.070; H 2.032 3.713 1.214; H 1.382 4.120 -0.378"}}, "rates": {"method": "Transition-state theory for this one path, with no tunnelling or recrossing. It's capped where the step or its reverse would outrun the collisions of hard spheres 5 Å across. It's the forward rate alone, in the high-pressure limit, so a small molecule at a reactor's pressure can be far slower, and a surface far faster. The rates aren't checked against measurements, and an error of 10 kJ/mol changes one 8-fold at 300 °C. The methods share their entropies, whose error can be tenfold too, and isn't in the spread.", "200 °C": {"log10_of_the_rate_per_s": {"ωB97M-V": -14.4, "PBE0-D3(BJ)": -14.1, "r²SCAN-D4": -12.8, "ωB97M(2)": -14.8}, "spread_across_methods_in_powers_of_ten": 2.0, "in_ωB97M-V": {"set_by": "the saddle", "ΔH_kJ_per_mol": 252, "log10_of_the_prefactor_of_exp(−ΔH/RT)_per_s": 13.5}}, "300 °C": {"log10_of_the_rate_per_s": {"ωB97M-V": -9.4, "PBE0-D3(BJ)": -9.2, "r²SCAN-D4": -8.1, "ωB97M(2)": -9.8}, "spread_across_methods_in_powers_of_ten": 1.7, "in_ωB97M-V": {"set_by": "the saddle", "ΔH_kJ_per_mol": 252, "log10_of_the_prefactor_of_exp(−ΔH/RT)_per_s": 13.6}}, "400 °C": {"log10_of_the_rate_per_s": {"ωB97M-V": -5.9, "PBE0-D3(BJ)": -5.7, "r²SCAN-D4": -4.8, "ωB97M(2)": -6.2}, "spread_across_methods_in_powers_of_ten": 1.4, "in_ωB97M-V": {"set_by": "the saddle", "ΔH_kJ_per_mol": 252, "log10_of_the_prefactor_of_exp(−ΔH/RT)_per_s": 13.7}}}, "species": [{"species": "B(NiPr2)3", "name": "tris(diisopropylamino)borane", "formula": "C18H42BN3", "spin": "singlet", "starts_relaxed": {"by the learned potential": 56, "by DFT, until clearly higher": 1}, "in_PBE0-D3(BJ)": {"bonds_to_the_centre": [{"ligand": "NiPr2", "count": 3, "distances_Å": {"B–N": 1.448}, "bond_order": 1.11, "relaxed_force_constant_N_per_m": 489, "ligand's_intrinsic_charge_e": -0.12}], "angles_degrees": {"N–B–N": [120]}, "centre's_charge_e": {"intrinsic": 0.35, "Bader": 2.23}, "dipole_moment_D": 0.0, "highest_filled_level_eV": -5.7, "orbital_gap_eV": 5.43, "zero_point_energy_kJ_per_mol": 1560.8, "entropy_at_298_K_J_per_mol_K": 715, "strongest_harmonic_infrared_bands_[cm⁻¹,km/mol]": [[1128, 219], [1260, 237], [1352, 377], [1367, 307], [1442, 318]], "atoms_Å": "B 0.000 0.000 0.000; C 0.726 -1.368 3.044; C 1.412 -1.196 1.687; C 2.631 -2.104 1.585; N 0.479 -1.244 0.566; C 0.012 -2.504 -0.004; C -0.452 -3.560 0.993; C 0.996 -3.108 -1.007; H -0.142 -0.709 3.115; H 1.417 -1.106 3.850; H 0.391 -2.390 3.216; H 1.786 -0.171 1.681; H 3.317 -1.881 2.405; H 3.169 -1.955 0.649; H 2.369 -3.161 1.662; H -0.865 -2.224 -0.591; H 0.372 -3.966 1.582; H -1.199 -3.165 1.682; H -0.903 -4.394 0.451; H 1.319 -2.349 -1.723; H 0.515 -3.917 -1.564; H 1.883 -3.520 -0.526; C -2.824 1.864 -1.554; C -1.694 0.846 -1.639; C -1.895 -0.081 -2.840; N -1.384 0.125 -0.408; C -2.422 -0.474 0.425; C -3.477 -1.296 -0.305; C -3.083 0.530 1.371; H -3.798 1.394 -1.414; H -2.669 2.572 -0.739; H -2.870 2.431 -2.486; H -0.784 1.408 -1.857; H -1.079 -0.803 -2.901; H -2.834 -0.633 -2.789; H -1.903 0.501 -3.765; H -1.880 -1.167 1.071; H -4.129 -0.679 -0.925; H -4.111 -1.802 0.426; H -3.027 -2.058 -0.942; H -3.740 1.225 0.850; H -2.322 1.110 1.897; H -3.683 0.003 2.117; C 3.375 1.563 0.184; C 2.272 0.863 -0.602; C 2.463 1.080 -2.105; N 0.905 1.119 -0.158; C 0.420 2.465 0.131; C 0.793 2.946 1.535; C 0.747 3.534 -0.905; H 3.374 2.643 0.030; H 3.291 1.372 1.254; H 4.346 1.190 -0.148; H 2.409 -0.208 -0.445; H 3.425 0.670 -2.424; H 1.676 0.571 -2.663; H 2.447 2.135 -2.380; H -0.666 2.362 0.140; H 0.230 3.849 1.784; H 1.853 3.182 1.628; H 0.549 2.180 2.274; H 0.220 4.456 -0.651; H 1.812 3.769 -0.937; H 0.436 3.235 -1.906"}}, {"species": "BH(NiPr2)2", "name": "bis(diisopropylamino)borane", "formula": "C12H29BN2", "spin": "singlet", "starts_relaxed": {"by the learned potential": 48, "by DFT, until clearly higher": 1}, "in_PBE0-D3(BJ)": {"bonds_to_the_centre": [{"ligand": "H", "count": 1, "distances_Å": {"B–H": 1.2}, "bond_order": 0.94, "relaxed_force_constant_N_per_m": 358, "ligand's_intrinsic_charge_e": -0.03}, {"ligand": "NiPr2", "count": 2, "distances_Å": {"B–N": 1.419}, "bond_order": 1.24, "relaxed_force_constant_N_per_m": 559, "ligand's_intrinsic_charge_e": -0.06}], "angles_degrees": {"H–B–N": [116], "N–B–N": [129]}, "centre's_charge_e": {"intrinsic": 0.13, "Bader": 2.11}, "dipole_moment_D": 1.23, "highest_filled_level_eV": -5.7, "orbital_gap_eV": 5.48, "zero_point_energy_kJ_per_mol": 1066.4, "entropy_at_298_K_J_per_mol_K": 574, "strongest_harmonic_infrared_bands_[cm⁻¹,km/mol]": [[1241, 132], [1388, 145], [1526, 424], [3127, 250], [3137, 149]], "atoms_Å": "B 0.000 0.000 0.000; H -0.775 0.294 0.867; C 1.278 2.335 1.436; C 0.658 2.395 0.047; C -0.733 3.016 0.088; N 0.680 1.085 -0.612; C 1.319 1.049 -1.920; C 2.827 1.266 -1.848; C 0.674 2.013 -2.911; H 2.288 1.924 1.389; H 1.328 3.331 1.882; H 0.684 1.699 2.094; H 1.289 3.057 -0.552; H -0.693 4.020 0.516; H -1.158 3.087 -0.914; H -1.407 2.414 0.700; H 1.141 0.051 -2.319; H 3.067 2.264 -1.475; H 3.281 1.167 -2.836; H 3.294 0.541 -1.179; H 0.810 3.057 -2.621; H 1.122 1.889 -3.899; H -0.397 1.819 -2.994; C -2.292 -1.950 -0.301; C -0.912 -2.299 0.237; C -0.917 -2.389 1.758; N 0.115 -1.387 -0.277; C 1.243 -2.022 -0.946; C 0.858 -2.665 -2.274; C 1.970 -3.017 -0.045; H -2.285 -1.926 -1.392; H -3.033 -2.684 0.025; H -2.607 -0.968 0.057; H -0.666 -3.294 -0.144; H 0.066 -2.672 2.136; H -1.642 -3.133 2.096; H -1.186 -1.429 2.201; H 1.961 -1.229 -1.151; H 1.737 -3.072 -2.777; H 0.385 -1.938 -2.937; H 0.154 -3.487 -2.127; H 1.345 -3.875 0.210; H 2.858 -3.400 -0.553; H 2.285 -2.536 0.881"}}, {"species": "iPrN=CMe2", "name": "N-isopropyl-2-propanimine", "formula": "C6H13N", "smiles": "CC(C)=NC(C)C", "spin": "singlet"}], "run_times": ["search over shapes, conformers and spins, with the learned potential OrbMol-v2, 3 runs (20 to 64 atoms): 51 to 981 s each on 4 vCPUs (AMD EPYC).", "PBE0-D3(BJ) relaxations and vibrations, in the DFT code (64 atoms): 411 s on 32 vCPUs (AMD EPYC).", "single points in four functionals, with PBE0's charges and bond orders, in the DFT code, 2 runs (64 atoms): 394 to 505 s each on 32 vCPUs (AMD EPYC).", "PBE0-D3(BJ) relaxations and vibrations, in the DFT code (44 atoms): 452 s on 16 vCPUs (Intel Xeon).", "single points in four functionals, with PBE0's charges and bond orders, in the DFT code (44 atoms): 365 s on 16 vCPUs (AMD EPYC).", "PBE0-D3(BJ) relaxations and vibrations, in the DFT code (20 atoms): 37 s on 8 vCPUs (AMD EPYC).", "single points in four functionals, with PBE0's charges and bond orders, in the DFT code (20 atoms): 65 s on 8 vCPUs (AMD EPYC).", "search for the saddle point, with the learned potential OrbMol-v2 (64 atoms): 2,148 s on 4 vCPUs (AMD EPYC).", "PBE0-D3(BJ) saddle search and vibrations, in the DFT code (64 atoms): 751 s on 32 vCPUs (AMD EPYC)."]}